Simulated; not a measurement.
{"formula": "InCr(BO3)2", "space_group": "R-3", "property": "magnetic ordering temperature, exchange couplings and magnons", "method": {"name": "r²SCAN+U (U = 1 eV on Cr) fit to collinear orders' energies, with a classical Monte Carlo", "program": "The DFT code and UppASD 6.0.2", "known_error": "On oxides and fluorides with a U it was mostly too low, and came within a quarter of the measured ordering temperature for 7 of 9 in our first test but only 1 of 11 in a second, where it gave 0.1 to 2 times the measured one, and it was far too high for a ferromagnetic iodide."}, "notes": ["These values belong to the calculated collinear order, which may well not be the real one, and another order would have others.", "The couplings are from the energies of collinear orders, with the relaxed crystal held. 18 runs were made, in cells of up to 40 atoms. The k-meshes have 24 to 60 points.", "The Curie–Weiss temperature is much rougher than an ordering temperature, and can have the wrong sign where couplings compete.", "A coupling's neighbours are the number of such pairs that an atom of its first site has, on average.", "With the same couplings, quantum spins S would have mean-field and Curie–Weiss temperatures (S + 1)/S times as large as these classical ones.", "With a U the couplings and magnons may still be too strong. Classical spins order too low, which can hide that in the temperature.", "The remaining notes are on the crystal's structure and ground state.", "In our tests on oxides, the gap in r²SCAN with a U missed measured ones by 0.5 eV on average, and was about as often too wide as too narrow.", "r²SCAN+U can choose the wrong magnetic order, or give one to a crystal that really has none."], "caution": "The crystal's structure or ground state is in some doubt; see the notes after the results.", "values": {"curie_temperature_K": 13, "mean_field_temperature_K": 21, "curie_weiss_temperature_K": 21, "model_keeps_the_order": true, "magnon_bandwidth_meV": 5.3, "spin_wave_stiffness_meV_Å2": 8.5, "exchange_stiffness_pJ_per_m": 0.11, "mean_spins_with_what_they_induce_μB": {"Cr": 3.0}, "chief_couplings": [{"pair": "Cr–Cr", "distance_Å": 4.71, "neighbours": 6, "J_meV": 0.86}, {"pair": "Cr–Cr", "distance_Å": 5.67, "neighbours": 6, "J_meV": 0.03}, {"pair": "Cr–Cr", "distance_Å": 7.37, "neighbours": 6, "J_meV": 0.01}, {"pair": "Cr–Cr", "distance_Å": 8.16, "neighbours": 6, "J_meV": 0.0}, {"pair": "Cr–Cr", "distance_Å": 8.75, "neighbours": 6, "J_meV": 0.0}]}, "structure": {"cell": {"a": 4.711, "c": 14.91}, "sites": [["In", "3a", 0, 0, 0], ["Cr", "3b", 0, 0, 0.5], ["B", "6c", 0, 0, 0.2443], ["O", "18f", 0.0196, 0.3012, 0.2458]], "relaxed_in": "r²SCAN+U (U = 1 eV on Cr)", "starting_structure": "a calculated one, made by putting other elements into a structure from the Materials Project or the Crystallography Open Database and relaxing it with the learned potential PET-OMat"}, "ground_state": {"method": "r²SCAN+U", "program": "dft", "energy_above_hull_meV_per_atom": 0, "magnetic_order": "ferromagnetic", "kind_of_order_is_decided_in_this_method": false}, "notes_on_the_results": {"notes": ["They are fitted to E = −Σ J e·e over pairs of unit vectors, so a positive J favours parallel spins. There are 6 couplings, out to 8.7 Å, which take in those of longer bonds. Of the couplings, 1 is too small to tell from none, and taken as none. The fit misses the energies by 0.00 meV per spin, where those energies span 3.5 meV per spin.", "All of one atom's couplings add up to: Cr +5.33 meV.", "In the model this order is stable against every small turn, so no spiral, canting or other order lies lower.", "The magnons are from linear spin-wave theory without anisotropy. Their stiffness is the geometric mean of three principal values that run from 1.7 to 19 meV Å².", "The remaining notes are on the crystal's structure and ground state.", "The magnetic order is undecided, since the lowest states are too close to rank with confidence.", "The gap depends on the order: in r²SCAN+U and on the same k-points, another state, with opposed spins and no net moment, has a gap that is 0.18 eV wider."]}, "run_times": {"this_property": ["r²SCAN+U single point, 2 runs (20 atoms, 50 k-points, spin-polarised): 11 to 12 s each on 4 vCPUs.", "r²SCAN+U single point, 16 runs (spin-polarised): from 7 s (20 atoms, 54 k-points) to 18 s (40 atoms, 24 k-points) on 16 vCPUs (AMD EPYC), summing to 3.1 min.", "UppASD, classical Heisenberg Monte Carlo temperature scan with the model's ground state and spin waves (1 spin and 15 couplings per cell, supercells of some thousands of spins): 17 s on 16 vCPUs (Intel Xeon).", "Together these used 56 vCPU-minutes."]}}